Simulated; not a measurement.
{"formula": "CaNdInBr6", "space_group": "P-31c", "property": "relaxed structure and formation energy", "method": {"name": "r²SCAN+rVV10", "program": "our DFT code"}, "notes": ["A learned potential took the relaxation's first steps, and DFT finished it. No distortion of lower symmetry was looked for, except any that an order of spins or orbitals brings, so the crystal may be unstable against one.", "The hull is built from a list of measured and predicted phases of these elements, in the same method. Most of those were relaxed by a learned potential and then loosely by DFT, which in a few left the potential's cell as it was.", "Through its 6 Br, Ca shares edges with 3 Nd, and corners with 6 In. Through its 6 Br, Nd shares edges with 3 Ca, and corners with 6 In. Through its 6 Br, In shares corners with 6 Ca and 6 Nd.", "Our list of phases has no other structure of this formula, so none was compared.", "Nd is calculated as trivalent, with its 4f electrons held in the core, so their moment and levels are left out. Its PAW file is pslibrary's, regenerated with an added f projector that was set by agreement with VASP.", "Holding 4f in the core leaves false steps in formation energy from one lanthanide to the next. The energy above the hull mostly cancels these steps. A frozen 4f shell overstates the lanthanides' contraction. In our r²SCAN tests against measured cells, insulators' volumes were typically 2% too large with Pr or Nd and 1 to 2% too small with Dy to Tm, against 0.5% too large with Y, La or Lu.", "The gap in r²SCAN+rVV10 is usually too narrow, but the 4f levels that are left out, above all Pr's and Tb's, can really lie inside a wide gap, and make the real one narrower still."], "values": {"formation_energy_eV_per_atom": -1.85, "energy_above_hull_meV_per_atom": 54, "band_gap_eV": 3.05, "gap_is_direct": false, "least_direct_gap_eV": 3.26, "density_g_per_cm3": 3.95, "volume_Å3_per_atom": 36.36, "magnetic_order_without_4f_moments": "none", "dimensions_of_bonding": 3, "is_polar": false, "nearest_neighbours_Å": {"Ca–Br": 2.88, "Nd–Br": 2.89, "In–Br": 3.25}, "neighbours": {"Ca": "6 Br at 2.88 Å [CaBr₆ octahedron, angles 84 to 96°]", "Nd": "6 Br at 2.89 Å [NdBr₆ octahedron, angles 83 to 96°]", "In": "6 Br at 3.25 Å [InBr₆ octahedron, angles 86 to 94°]", "Br": "1 Ca at 2.88 Å, 1 Nd at 2.89 Å and 1 In at 3.25 Å"}, "lowest_mixture_of_other_formulas": [{"formula": "NdIn2Br5", "space_group": "Pnma", "share_of_atoms": 0.444, "formation_energy_eV_per_atom": -1.471, "structure_is_from": "Alexandria"}, {"formula": "CaBr2", "space_group": "R-3m", "share_of_atoms": 0.333, "formation_energy_eV_per_atom": -2.298, "structure_is_from": "Alexandria"}, {"formula": "NdBr3", "space_group": "Cmcm", "share_of_atoms": 0.222, "formation_energy_eV_per_atom": -2.178, "structure_is_from": "the Materials Project"}], "energy_above_that_mixture_meV_per_atom": 54}, "structure": {"cell": {"a": 7.469, "c": 13.546}, "sites": [["Ca", "2c", "1/3", "2/3", 0.25], ["Nd", "2d", "2/3", "1/3", 0.25], ["In", "2b", 0, 0, 0], ["Br", "12i", -0.0011, 0.3678, 0.628]], "relaxed_in": "r²SCAN+rVV10", "before_relaxation": {"source": "a calculated one from the Alexandria database", "space_group": "P-31c", "cell": {"a": 7.56, "c": 14.285}, "sites": [["Ca", "2c", "1/3", "2/3", 0.25], ["Nd", "2d", "2/3", "1/3", 0.25], ["In", "2b", 0, 0, 0], ["Br", "12i", 0.0008, 0.3665, 0.6345]]}}, "notes_on_the_results": {"notes": ["The formation energy is relative to fcc Ca, double hcp Nd, fcc In and solid Br₂.", "The CaBr₂ in the mixture lies 7 meV per atom below a measured form, which is in space group Pnnm (COD 4031227).", "No moments survive from a start with parallel spins.", "The band gap is indirect, from Γ to M. The least direct gap lies at Γ."], "on_the_method": {"known_error": "On compounds with a large volume per atom in our tests, it missed measured formation enthalpies by 0.06 eV per atom and volumes by 1.7% on average. Its competing phases and elements may have used any of our builds. Put on one zero, their energies agreed within 0.13 meV per atom in nine of ten, but about one magnetic run in fifty ended in another state."}}, "run_times": {"relaxation_and_ground_state": ["The learned potential PET-OMat, first guess at the structure, which DFT may not use (18 atoms): 8 s on 4 vCPUs (AMD EPYC).", "Our DFT code, r²SCAN+rVV10 single point (18 atoms, 18 k-points, spin-polarised): 37 s on 4 vCPUs (Intel Xeon).", "Our DFT code, r²SCAN+rVV10 relaxation, 2 runs (18 atoms): 16 s (75 k-points, 2 steps) and 18 s (18 k-points, 7 steps) on 16 vCPUs (Intel Xeon).", "Our DFT code, r²SCAN+rVV10 single point with band energies (18 atoms, 18 k-points, bands at 29 k-points): 32 s on 16 vCPUs (Intel Xeon).", "Our DFT code, r²SCAN+rVV10 single point with band energies (18 atoms, 18 k-points, bands at 9 k-points): 34 s on 4 vCPUs (Intel Xeon).", "Together these used 23 vCPU-minutes."]}}